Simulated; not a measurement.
{"formula": "Ag2ZnSnTe3S", "space_group": "Cm", "property": "electronic permittivity and Born charges", "method": {"name": "HSE06 perturbation theory, with the ions held, on the structure from r²SCAN+rVV10", "program": "dft", "known_error": "In our tests of HSE06 on 19 crystals without moments, the electronic permittivity was typically 2% from the measured one, and at worst 35% too low."}, "notes": ["HSE06, or a U, can also open a gap in a crystal that is really a metal, and an insulator's response then doesn't apply to it.", "The structure's stability wasn't tested in HSE06.", "The remaining notes are on the crystal's structure and ground state.", "The ground state's two gaps alone don't show whether spin–orbit coupling has inverted the bands.", "r²SCAN+rVV10 puts Cu's and Ag's filled d levels too high, so such a compound's gap is typically 0.6 to 1.1 eV too narrow, and can close."], "caution": "Some of these results are doubtful; see the notes after them.", "structure": {"cell": {"a": 8.418, "b": 8.656, "c": 7.628, "beta": 123.26}, "sites": [["Ag", "4b", 0, 0.2216, 0], ["Zn", "2a", 0.4659, 0, 0.4602], ["Sn", "2a", 0.9992, 0, 0.4731], ["Te", "2a", 0.6027, 0, 0.2151], ["Te", "4b", 0.1098, 0.262, 0.721], ["S", "2a", 0.1317, 0, 0.2521]], "relaxed_in": "r²SCAN+rVV10", "starting_structure": "a calculated one from the Open Quantum Materials Database"}, "values": {"electronic_permittivity": null, "refractive_index": null, "principal_refractive_indices": null, "birefringence": null, "reflectance_below_the_gap": null, "electronic_polarisability_Å3_per_formula_unit": null, "electronic_permittivity_tensor": null, "born_charges_e": null}, "ground_state": {"method": "r²SCAN+rVV10", "program": "dft", "energy_above_hull_meV_per_atom": 100, "magnetic_order": "none"}, "notes_on_the_results": {"notes": ["The numbers that follow are only as calculated, and are too unsure to count as results. The response to a field didn't converge with the k-points of our usual mesh, and no finer one was run.", "Electronic permittivity ε∞, with the ions held: 8.11 along b, and from 7.41 to 8.03 in the plane of a and c, with a mean of 7.85. Well below the gap and above the vibrations, the mean gives a refractive index of 2.802, and the birefringence is 0.126.", "Born charges in e, as means over directions: Ag +1.16, Zn +2.20 (principal values +1.69, +2.44 and +2.48), Sn +2.84, Te1 −1.61 (principal values −2.33, −1.36 and −1.16), Te2 −1.62 (principal values −2.34, −1.60 and −0.91), S −2.52 (principal values −3.45, −2.28 and −1.82).", "The crystal has no gap in r²SCAN+rVV10, and a separate run found one of 0.46 eV in HSE06. Band gap in HSE06, with spin–orbit coupling: 0.36 eV, against 0.46 eV without it.", "Where the gap without exact exchange is narrow or closed, as it is here, HSE06's electronic permittivity can be far off."]}, "run_times": {"this_property": ["HSE06 single point (8 atoms, 32 k-points): 24 s on 16 vCPUs (Intel Xeon).", "HSE06 DFPT permittivity and Born charges with their ground state (8 atoms, 32 k-points): 26 min on 16 vCPUs (Intel Xeon).", "Together these used 7.2 vCPU-hours."]}}